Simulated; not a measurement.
{"formula": "Y6Ni2Zn", "space_group": "Immm", "property": "orbital make-up of the electronic states", "method": {"name": "r²SCAN, with Löwdin's projections of the states", "program": "our DFT code", "known_error": "In our tests on 61 crystals, our DFT code and VASP agreed within 0.05 eV on a centre and 1 point on a share nine times in ten, but another choice of orbitals often changes a share by 10 to 60% of itself, and typically moves a centre by 0.1 eV, or by 0.3 for an early metal's d and 0.7 for a metal's p."}, "notes": ["Our DFT code projects the states on free atoms' orbitals, made orthogonal by Löwdin's method, and our own script averages over energy, so counts and shares are approximate.", "A shell's centre is the mean energy of the middle 80% of its filled states, over all its element's atoms, and its marks are the means around their 10% and 90% points. Its count includes its share of the bonds, so a formally empty shell has one too.", "In our tests against measurement (in arXiv:1505.05245 and arXiv:2007.11150), r²SCAN put the d states of Zn and Cd 1.6 to 3.2 eV too high.", "Energies are from the Fermi level, and states are counted down to −12 eV, or −17 for Y 4d and Zn 3d. A shell may have gaps between its marks, so its centre is a mean and needn't be a level. Weight in a distant band can pull a mark far out, and the centre too.", "Densities of states are of both spins, and are converged to about 5%, except beside narrow peaks and in dips. Those at the Fermi level are averaged over about 0.1 eV, so beside a steep edge they take in its tail.", "The rest of the states lies in shells that aren't named, such as most elements' outer s, or in no orbital, as between the atoms. Most metals' empty p shells aren't projected on, so their neighbours' counts and shares take in part of that weight.", "The d shell of Y is wide enough to take in part of the neighbours' states, so its weight in the filled states and at the Fermi level can be too high."], "values": {"filled_shells": {"Y 4d": {"electrons_per_atom": 2.2, "centre_eV": -1.41, "lower_mark_eV": -3.3, "upper_mark_eV": -0.2}, "Ni 3d": {"electrons_per_atom": 8.9, "centre_eV": -2.07, "lower_mark_eV": -2.8, "upper_mark_eV": -1.3}, "Zn 3d": {"electrons_per_atom": 9.9, "centre_eV": -6.94, "lower_mark_eV": -7.2, "upper_mark_eV": -6.7}}, "states_at_the_fermi_level_per_eV_per_atom": 0.88, "mean_states_per_eV_per_atom_in_ranges_from_the_fermi_level": {"−1.5 to 0 eV": 0.88, "−0.3 to 0 eV": 0.84, "0 to 0.3 eV": 0.86, "0 to 1.5 eV": 1.11}, "shares_at_the_fermi_level_percent": {"Y 4d": 69, "Ni 3d": 9, "the rest": 22}, "states_at_the_fermi_level_per_eV_per_atom_of_its_element": {"Y 4d": 0.91, "Ni 3d": 0.35, "Zn 3d": 0.013}}, "structure": {"cell": {"a": 9.353, "b": 9.649, "c": 9.862}, "sites": [["Y", "8l", 0, 0.3076, 0.2386], ["Y", "8m", 0.1918, 0, 0.1731], ["Y", "8n", 0.2796, 0.3215, 0], ["Ni", "4g", 0, 0.1533, 0], ["Ni", "4i", 0, 0, 0.3835], ["Zn", "2b", 0, 0.5, 0.5], ["Zn", "2d", 0.5, 0, 0.5]], "relaxed_in": "r²SCAN", "starting_structure": "a calculated one from the Alexandria database"}, "ground_state": {"method": "r²SCAN", "program": "our DFT code", "energy_above_hull_meV_per_atom": 3, "magnetic_order": "none"}, "notes_on_the_results": {"notes": ["Within 1.5 eV of the Fermi level the density of states, per eV and atom and averaged over about 0.1 eV, is highest (1.57) at +1.15 eV. Within 1.5 eV of the Fermi level it is lowest (0.60) at −1.20 eV."]}, "run_times": {"this_property": ["Our DFT code, r²SCAN single point with density of states (18 atoms, 6×6×6 k-mesh, 10×10×10 k-mesh for the density of states): 91 s on 16 vCPUs (AMD EPYC)."]}}